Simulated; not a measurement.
{"formula": "Sb3AsS6", "space_group": "Cmc2_1", "property": "relaxed structure and formation energy", "method": {"name": "r²SCAN+rVV10", "program": "dft", "known_error": "On layered crystals in our tests, it missed measured formation enthalpies by 0.08 eV per atom and volumes by 1.9% on average. Its competing phases and elements may have used any of our builds. Put on one zero, their energies agreed within 0.13 meV per atom in nine of ten, but about one magnetic run in fifty ended in another state."}, "notes": ["A learned potential took the relaxation's first steps, and DFT finished it. No distortion of lower symmetry was looked for, except any that an order of spins or orbitals brings, so the crystal may be unstable against one.", "The values with spin–orbit coupling rest on a further run, with no atom moved. All the others leave it out.", "The hull is built from a list of measured and predicted phases of these elements, in the same method. Most of those were relaxed by a learned potential and then loosely by DFT, which in a few left the potential's cell as it was.", "A label such as Sb1 counts that element's sites, in the structure's order.", "The formation energy is relative to rhombohedral Sb, grey As and orthorhombic S₈.", "The gap in r²SCAN+rVV10 is typically 20 to 30% too narrow, by our tests."], "caution": "Some of these results are doubtful; see the notes after them.", "values": {"formation_energy_eV_per_atom": -0.181, "energy_above_hull_meV_per_atom": 102, "cohesive_energy_eV_per_atom": 3.17, "band_gap_eV": 1.65, "gap_is_direct": true, "least_direct_gap_eV": 1.65, "density_g_per_cm3": 3.89, "volume_Å3_per_atom": 27.03, "magnetic_order": "none", "formation_energy_with_spin_orbit_eV_per_atom": -0.174, "band_gap_with_spin_orbit_eV": 1.61, "least_direct_gap_with_spin_orbit_eV": 1.63, "dimensions_of_bonding": 2, "is_polar": true, "nearest_neighbours_Å": {"As–S": 2.26, "Sb–S": 2.48}, "neighbours": {"Sb1": "3 S (2 at 2.48 and 1 at 2.51 Å) [SbS₃ trigonal pyramid]", "Sb2": "6 S (3 at 2.50 to 2.52 and 3 at 3.15 to 3.32 Å) [SbS₃ trigonal pyramid]", "As": "4 S (2 at 2.26, 1 at 2.32 and 1 at 2.92 Å) [AsS₃ trigonal pyramid]", "S1": "1 As at 2.32 Å and 3 Sb (1 at 2.51 and 2 at 3.32 Å)", "S2": "2 Sb at 2.50 Å (106° apart) and 1 As at 2.92 Å", "S3": "1 As at 2.26 Å and 2 Sb at 2.52 and 3.15 Å", "S4": "3 Sb (1 at 2.48, 1 at 2.50 and 1 at 3.32 Å, the nearest two 114° apart)"}, "shortest_distances_of_other_pairs_Å": {"Sb–As": 3.56, "Sb–Sb": 3.99}, "lowest_mixture_of_other_formulas": [{"formula": "Sb2S3", "space_group": "Pnma", "share_of_atoms": 0.75, "formation_energy_eV_per_atom": -0.319, "structure_is_from": "the Materials Project"}, {"formula": "As2S3", "space_group": "P2_1/c", "share_of_atoms": 0.25, "formation_energy_eV_per_atom": -0.172, "structure_is_from": "the Materials Project"}], "energy_above_that_mixture_meV_per_atom": 102}, "structure": {"cell": {"a": 10.45, "b": 15.54, "c": 6.658}, "sites": [["Sb", "4a", 0, 0.1093, 0], ["Sb", "8b", 0.1907, 0.3799, 0.103], ["As", "4a", 0, 0.3273, 0.529], ["S", "4a", 0, 0.2544, 0.8337], ["S", "4a", 0, 0.4619, 0.2236], ["S", "8b", 0.1625, 0.2635, 0.3622], ["S", "8b", 0.17, 0.029, 0.8213]], "relaxed_in": "r²SCAN+rVV10", "before_relaxation": {"source": "a calculated one from the Alexandria database", "space_group": "Cmc2_1", "cell": {"a": 10.657, "b": 15.629, "c": 7.128}, "sites": [["Sb", "4a", 0, 0.1048, 0], ["Sb", "8b", 0.1887, 0.3761, 0.1646], ["As", "4a", 0, 0.3277, 0.5712], ["S", "4a", 0, 0.253, 0.8563], ["S", "4a", 0, 0.4606, 0.2711], ["S", "8b", 0.1635, 0.2643, 0.4173], ["S", "8b", 0.1683, 0.0234, 0.8362]]}}, "notes_on_the_results": {"notes": ["The crystal's relaxation moved far from the starting structure.", "Through its 3 S, Sb1 shares corners with 6 Sb (Sb–S–Sb 107 to 114°) and 1 As. Through its 6 S, Sb2 shares edges with 1 Sb and 1 As, and corners with 7 Sb (Sb–S–Sb 107 to 143°) and 2 As. Through its 4 S, As shares edges with 2 Sb, and corners with 5 Sb.", "The strongest bonds, judged by their lengths, form layers, and the shortest contact between those is Sb–S at 3.32 Å.", "Another structure of this formula, one from the Materials Project in space group Pmc2_1, whose strongest bonds, judged by their lengths, form chains, lies 82 meV per atom below the crystal. That structure has a formation energy of −0.262 eV per atom and 23.8 Å³ per atom, and is listed with 20 atoms in its primitive cell. On its own mesh of k-points, that structure's gap is 1.1 eV in r²SCAN+rVV10.", "No moments survive from a start with parallel spins.", "The band gap is direct, at the zone-boundary point k = (0, 1, 0). Here k is in the reciprocal axes of the conventional cell."]}, "run_times": {"relaxation_and_ground_state": ["The learned potential PET-MAD, first guess at the structure, which DFT may not use (20 atoms): 15 s on 4 vCPUs (AMD EPYC).", "r²SCAN+rVV10 single point (20 atoms, 24 k-points, spin-polarised): 13 s on 16 vCPUs (AMD EPYC).", "r²SCAN+rVV10 single point (20 atoms, 16 k-points): 14 s on 4 vCPUs (AMD EPYC).", "r²SCAN+rVV10 relaxation, 3 runs (20 atoms): from 11 s (24 k-points, 2 steps) to 27 s (24 k-points, 12 steps) on 16 vCPUs (AMD EPYC), summing to 50 s.", "r²SCAN+rVV10 single point with band energies (20 atoms, 24 k-points, bands at 35 k-points): 13 s on 16 vCPUs (AMD EPYC).", "r²SCAN+rVV10 single point with band energies, 2 runs (20 atoms, 24 k-points): 18 s (bands at 4 k-points) and 24 s (bands at 7 k-points) on 4 vCPUs (AMD EPYC).", "r²SCAN+rVV10+SOC single point with band energies (20 atoms, 16 k-points, bands at 11 k-points): 23 s on 16 vCPUs (AMD EPYC).", "Together these used 31 vCPU-minutes."]}}